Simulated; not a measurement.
{"series": "A molecule breaks one of a surface atom's bonds (the etchant: HF; the proton's relay: MeOH; the surface: α-quartz SiO₂(0001) with 9.7 geminal silanols per nm²; the site: 1; the atom's end groups at first: F₂; the kind of bond: one to the solid; the earlier steps' gas: HF)", "what_changes": "the number of earlier steps on that atom", "about": "These values are gathered from the members' own records, and the series may have further members that aren't given here. A pair of members is compared in the methods that have both. The methods disagree on it if two put it in opposite orders, each by more than any stated margin, and it's otherwise too close to tell if one is within that margin. Signs are counted likewise. A percentage is null where the mean size is within the margin. Agreement between methods doesn't show that they're right.", "quantities": [{"quantity": "the barrier from the lowest earlier minimum on the surface to the saddle, in eV"}, {"quantity": "the largest rise on the whole way from the reactants to the products, any desorption included, in eV", "methods_and_checks": ["Plane-wave PAW DFT on slabs in VASP 6.6.1, with no zero-point terms. A learned potential proposed the structures, r²SCAN+rVV10 converged them, and any other method is a single point on those. Where 17 saddles from the same search were set against experiments, mostly for small molecules on silicon and metals, r²SCAN+rVV10's energy from the gas was off by 0.38 eV on average (70% of their mean size), and too low in 16. Against seven measured activation energies of eliminations from silanes, halodisilanes and germanes in the gas, r²SCAN+rVV10 with zero-point terms was off by 0.18 eV on average (8%), and missed our mark on the changes between like reactions (0.28 eV off, or about 100% of their mean size). On those molecules ωB97M-V (7%) and CCSD(T) (5%) met our marks. The highest step of one atom's removal didn't predict the measured activation energies of eight whole etches of Si and SiO₂, and missed our mark. Three of those, all by halogens or their atoms, had a stage for which no path to a stable product was found, and the other five were off by 0.8 eV on average (about 80%). These checks, and any counts of repeated searches, are from calculations in our DFT code, another code. The quickest 26 of 28 steps that were searched afresh in both codes had the same sort of outcome, though in one a search found only a part of the path. Their r²SCAN+rVV10 barriers and other energies differed by a mean 0.018 eV (under 2%), and by at most 0.05 eV but for two reaction energies (0.13 and 0.28 eV), whose searches probably found different products. The other 2 weren't compared. RPBE has no dispersion term, so can put a state that dispersion binds, as it does a large adsorbed molecule, far too high. The methods' agreement is therefore also counted without it. A value “on a cluster” is a hybrid's on the slab, corrected to the named method on a cluster that is cut from it, and so isn't independent of that hybrid's."]}, {"quantity": "the saddle's energy from the gas, in eV"}, {"quantity": "the adsorption energy, in eV", "methods_and_checks": ["Plane-wave PAW DFT on slabs in VASP 6.6.1, with no zero-point terms. A learned potential proposed the structures, r²SCAN+rVV10 converged them, and any other method is a single point on those. Where 17 saddles from the same search were set against experiments, mostly for small molecules on silicon and metals, r²SCAN+rVV10's energy from the gas was off by 0.38 eV on average (70% of their mean size), and too low in 16. Against seven measured activation energies of eliminations from silanes, halodisilanes and germanes in the gas, r²SCAN+rVV10 with zero-point terms was off by 0.18 eV on average (8%), and missed our mark on the changes between like reactions (0.28 eV off, or about 100% of their mean size). On those molecules ωB97M-V (7%) and CCSD(T) (5%) met our marks. The highest step of one atom's removal didn't predict the measured activation energies of eight whole etches of Si and SiO₂, and missed our mark. Three of those, all by halogens or their atoms, had a stage for which no path to a stable product was found, and the other five were off by 0.8 eV on average (about 80%). These checks, and any counts of repeated searches, are from calculations in our DFT code, another code. The quickest 26 of 28 steps that were searched afresh in both codes had the same sort of outcome, though in one a search found only a part of the path. Their r²SCAN+rVV10 barriers and other energies differed by a mean 0.018 eV (under 2%), and by at most 0.05 eV but for two reaction energies (0.13 and 0.28 eV), whose searches probably found different products. The other 2 weren't compared. RPBE has no dispersion term, so can put a state that dispersion binds, as it does a large adsorbed molecule, far too high. The methods' agreement is therefore also counted without it. A value “on a cluster” is a hybrid's on the slab, corrected to the named method on a cluster that is cut from it, and so isn't independent of that hybrid's."], "agreement": {"margin": 0.03, "all methods but CCSD(T) on a cluster and RPBE and ωB97M-V on a cluster": {"on_each_pair's_order": {"agree": 1, "disagree": 0}}, "all methods": {"on_each_pair's_order": {"agree": 0, "disagree": 0, "too_close_to_tell": 1}}, "HSE06-D3(BJ) against r²SCAN+rVV10": {"on_each_pair's_order": {"agree": 1, "disagree": 0}, "mean_difference": 0.12, "mean_absolute_difference_as_percent_of_the_mean_size": 8.1}, "rev-vdW-DF2 against r²SCAN+rVV10": {"on_each_pair's_order": {"agree": 1, "disagree": 0}, "mean_difference": 0.07, "mean_absolute_difference_as_percent_of_the_mean_size": 4.7}, "CCSD(T) on a cluster against r²SCAN+rVV10": {"on_each_pair's_order": {"agree": 1, "disagree": 0}, "mean_difference": 0.185, "mean_absolute_difference_as_percent_of_the_mean_size": 12.5}, "RPBE against r²SCAN+rVV10": {"on_each_pair's_order": {"agree": 0, "disagree": 0, "too_close_to_tell": 1}, "mean_difference": 0.715, "mean_absolute_difference_as_percent_of_the_mean_size": 48.5}, "ωB97M-V on a cluster against r²SCAN+rVV10": {"on_each_pair's_order": {"agree": 1, "disagree": 0}, "mean_difference": 0.145, "mean_absolute_difference_as_percent_of_the_mean_size": 9.8}}}, {"quantity": "the reaction energy, in eV", "methods_and_checks": ["Plane-wave PAW DFT on slabs in VASP 6.6.1, with no zero-point terms. A learned potential proposed the structures, r²SCAN+rVV10 converged them, and any other method is a single point on those. Where 17 saddles from the same search were set against experiments, mostly for small molecules on silicon and metals, r²SCAN+rVV10's energy from the gas was off by 0.38 eV on average (70% of their mean size), and too low in 16. Against seven measured activation energies of eliminations from silanes, halodisilanes and germanes in the gas, r²SCAN+rVV10 with zero-point terms was off by 0.18 eV on average (8%), and missed our mark on the changes between like reactions (0.28 eV off, or about 100% of their mean size). On those molecules ωB97M-V (7%) and CCSD(T) (5%) met our marks. The highest step of one atom's removal didn't predict the measured activation energies of eight whole etches of Si and SiO₂, and missed our mark. Three of those, all by halogens or their atoms, had a stage for which no path to a stable product was found, and the other five were off by 0.8 eV on average (about 80%). These checks, and any counts of repeated searches, are from calculations in our DFT code, another code. The quickest 26 of 28 steps that were searched afresh in both codes had the same sort of outcome, though in one a search found only a part of the path. Their r²SCAN+rVV10 barriers and other energies differed by a mean 0.018 eV (under 2%), and by at most 0.05 eV but for two reaction energies (0.13 and 0.28 eV), whose searches probably found different products. The other 2 weren't compared. RPBE has no dispersion term, so can put a state that dispersion binds, as it does a large adsorbed molecule, far too high. The methods' agreement is therefore also counted without it. A value “on a cluster” is a hybrid's on the slab, corrected to the named method on a cluster that is cut from it, and so isn't independent of that hybrid's."], "agreement": {"margin": 0.03, "all methods but RPBE and CCSD(T) on a cluster and ωB97M-V on a cluster": {"on_each_pair's_order": {"agree": 0, "disagree": 0, "too_close_to_tell": 1}}, "all methods": {"on_each_pair's_order": {"agree": 0, "disagree": 1}}, "HSE06-D3(BJ) against r²SCAN+rVV10": {"on_each_pair's_order": {"agree": 0, "disagree": 0, "too_close_to_tell": 1}, "mean_difference": 0.075, "mean_absolute_difference_as_percent_of_the_mean_size": 32.8}, "rev-vdW-DF2 against r²SCAN+rVV10": {"on_each_pair's_order": {"agree": 0, "disagree": 0, "too_close_to_tell": 1}, "mean_difference": 0.005, "mean_absolute_difference_as_percent_of_the_mean_size": 42.2}, "RPBE against r²SCAN+rVV10": {"on_each_pair's_order": {"agree": 0, "disagree": 1}, "mean_difference": -0.16, "mean_absolute_difference_as_percent_of_the_mean_size": 225.0}}}]}